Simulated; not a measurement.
{"formula": "La3Mg7Pd4", "space_group": "C2/m", "property": "optical response and colour of a metal", "method": {"name": "r²SCAN", "program": "dft", "known_error": "In our tests on 21 metals, its reflectance near 633 nm missed the measured one by 4 percentage points in the median, but by 19 to 28 in copper, TiN and AuAl₂, and in an earlier test by 38 in VN."}, "notes": ["The spectrum is that of independent particles, without local fields or spin–orbit coupling. The free electrons' damping isn't calculated, but taken as 0.1 eV. The transitions between bands are smeared by 0.1 eV, and their lifetimes, which would smooth peaks and dips, are left out.", "A reflectance is a flat surface's at normal incidence, and the colour is that of its mirror reflection in daylight. They and ε are means over polarisations. The film is free-standing and has that mean ε, and the sunlight is AM1.5G. The sphere is far smaller than the wavelength, and a value for a range is a mean over photon energy.", "r²SCAN misplaces the f levels of La, so the transitions from or to them are unreliable.", "The lowest plasmon is taken as the first energy at which ε₁ rises through zero with an ε₂ under 2, or under 5 if that zero is sharp. The strongest peak of energy loss can lie far higher. Over 8 eV ε₁ often grazes zero, so the plasmon can be many eV wide, and another zero could have counted. Its energy hasn't been tested against measurement."], "structure": {"cell": {"a": 16.479, "b": 4.353, "c": 10.591, "beta": 123.11}, "sites": [["La", "2a", 0, 0, 0], ["La", "4i", 0.3027, 0, 0.287], ["Mg", "2c", 0, 0, 0.5], ["Mg", "4i", 0.1672, 0, 0.4317], ["Mg", "4i", 0.3214, 0, 0.9893], ["Mg", "4i", 0.4866, 0, 0.7023], ["Pd", "4i", 0.11, 0, 0.8227], ["Pd", "4i", 0.3369, 0, 0.737]], "relaxed_in": "r²SCAN", "starting_structure": "a calculated one from the Alexandria database"}, "values": {"unscreened_plasma_energy_of_free_electrons_eV": 3.34, "least_unscreened_plasma_energy_over_polarisations_eV": 2.38, "polarisation_of_plasmon_and_onset": "in the direction in which the crystal conducts best", "lowest_plasmon_eV": 11.21, "interband_onset_eV": null, "reflectance_percent": {"450 nm": 53, "550 nm": 62, "633 nm": 66, "650 nm": 66}, "permittivity_at_633_nm": {"ε1": -10, "ε2": 14}, "interband_ε2": {"0.5 eV": 99, "0.75 eV": 59, "1 eV": 37, "1.25 eV": 31, "1.5 eV": 22, "2 eV": 14, "3 eV": 7.6, "5 eV": 4.5}, "plasmonic_quality_−ε1/ε2_at_633_nm": 0.72, "colour_CIELAB": {"L*": 83, "a*": 0, "b*": 8, "C*": 8}, "sunlight_absorbed_by_an_opaque_piece_percent": 33, "daylight_through_a_10_nm_film_percent": 34, "width_of_hyperbolic_range_eV": 0.0, "absorption_of_a_small_sphere_in_water_um2_per_um3": {"400 to 700 nm": 26, "700 to 1350 nm": 4.6}, "mean_interband_ε2_from_800_to_2500_nm": 45}, "ground_state": {"method": "r²SCAN", "program": "dft", "energy_above_hull_meV_per_atom": 39, "magnetic_order": "none"}, "notes_on_the_results": {"notes": ["The free electrons' plasma energy is 3.34 eV (4.3 along b, 3.1 at 49° from a and 2.4 at 16° from c). The plasmon is given for light polarised in the direction in which the crystal conducts best. With the transitions between bands, the lowest plasmon lies at 11.21 eV, where that polarisation's ε₁ rises through zero and ε₂, with the free electrons' part, is 0.84.", "For light polarised in the direction in which the crystal conducts best, the ε₂ of the transitions between bands is already over 1 at 0.3 eV, the lowest energy that is looked at, so no onset is given. A clear window, in which it stays under 1 just above the plasmon, is looked for only where the plasmon lies under 5 eV.", "At 633 nm, depending on the polarisation, the reflectance runs from 62 to 69%, a contrast of 7 points.", "The absorption of a small sphere of it in water has no strong, clear peak between 0.5 and 5 eV, but rises to 112 μm² per μm³ by 5 eV. The sphere's plasmon needs ε₁ near −3.5 and a small ε₂.", "From 3.53 eV to 3.78 eV, ε₁ is negative for one polarisation and positive for another. But to count as hyperbolic it has to be larger in size than ε₂ in both, and no such range is 0.05 eV wide. Within that stretch it comes nearest at 3.64 eV, where ε is −4.2 + 7.8i at 10° from a and 0.22 + 7.8i nearly perpendicular to the ab plane."]}, "run_times": {"this_property": ["r²SCAN single point with independent-particle optics (14 atoms, 200 k-points, 100-point k-mesh for the optics, 236 bands, k·p interpolation between the k-points): 81 s on 16 vCPUs (AMD EPYC)."]}}